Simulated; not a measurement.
{"formula": "Fe4Rh2Pd5", "space_group": "C2/m", "property": "relaxed structure and formation energy", "method": {"name": "r²SCAN", "program": "dft", "known_error": "On magnetic metals in our tests, it missed measured formation enthalpies by 0.08 eV per atom and volumes by 2% on average. Its competing phases and elements may have used any of our builds. Put on one zero, their energies agreed within 0.13 meV per atom in nine of ten, but about one magnetic run in fifty ended in another state."}, "notes": ["A learned potential took the relaxation's first steps, and DFT finished it. No distortion of lower symmetry was looked for, except any that an order of spins or orbitals brings, so the crystal may be unstable against one.", "The hull is built from a list of measured and predicted phases of these elements, in the same method. Most of those were relaxed by a learned potential and then loosely by DFT, which in a few left the potential's cell as it was.", "In our tests the cohesive energies of 22 transition metals missed by 0.4 eV per atom on average, and a compound carries its elements' errors in proportion.", "The states at the Fermi level are averaged over about 0.1 eV.", "A label such as Fe1 counts that element's sites, in the structure's order.", "The formation energy is relative to ferromagnetic bcc Fe, fcc Rh and fcc Pd (ferromagnetic in r²SCAN, unlike the real metal; the moments lower that metal by about 10 meV per Pd atom).", "Our list of phases has no other structure of this formula, so none was compared.", "r²SCAN puts the magnetic metals Cr, Fe and Co too low in energy beside many of their compounds, so one that has been made can seem unstable, most of all where that element is among its competing phases. In our tests, the formation energies of CoSb, Co₂P, Zr₂Co, HfCo₂, FeGe, FeSi and Cr₃Si lay about 0.1 to 0.2 eV per atom above measured ones, but those of Pt's alloys with Cr or Fe (CrPt₃, FePt, FePt₃ and Fe₃Pt) lay about as far below.", "The calculation leaves out spin–orbit coupling, which is strong on Rh, and can change or remove the moments, and with them the order and any gap.", "r²SCAN can give a metal moments that are too large, or that the real one lacks, and can choose the wrong order."], "values": {"formation_energy_eV_per_atom": -0.11, "energy_above_hull_meV_per_atom": 77, "cohesive_energy_eV_per_atom": 4.66, "band_gap_eV": 0.0, "states_at_fermi_level_per_eV_per_atom": 0.59, "unenhanced_sommerfeld_coefficient_mJ_per_K2_per_mol_of_atoms": 1.4, "density_g_per_cm3": 10.38, "volume_Å3_per_atom": 13.98, "magnetic_order": "ferromagnetic", "kind_of_order_is_decided_in_this_method": true, "net_moment_μB_per_formula_unit": 16.34, "dimensions_of_bonding": 3, "is_polar": false, "nearest_neighbours_Å": {"Fe–Fe": 2.54, "Fe–Rh": 2.55, "Fe–Pd": 2.6}, "neighbours": {"Fe1": "3 Fe (1 at 2.54 and 2 at 2.89 Å), 3 Rh (1 at 2.55 and 2 at 2.80 Å) and 6 Pd at 2.60 to 2.79 Å [cuboctahedron]", "Fe2": "3 Fe (1 at 2.54 and 2 at 2.89 Å), 2 Rh at 2.55 Å and 7 Pd at 2.63 to 2.78 Å [cuboctahedron]", "Rh": "5 Fe (3 at 2.55 and 2 at 2.80 Å), 6 Pd at 2.70 to 2.79 Å and 1 Rh at 2.78 Å [cuboctahedron]", "Pd1": "6 Fe (4 at 2.67 and 2 at 2.79 Å) and 6 Pd (4 at 2.73 and 2 at 2.78 Å) [cuboctahedron]", "Pd2": "6 Fe at 2.60 to 2.78 Å, 1 Rh at 2.70 Å and 5 Pd (2 at 2.73 and 3 at 2.78 Å) [cuboctahedron]", "Pd3": "4 Fe (2 at 2.61, 1 at 2.68 and 1 at 2.73 Å), 5 Rh (2 at 2.73, 1 at 2.77 and 2 at 2.79 Å) and 3 Pd (2 at 2.75 and 1 at 2.78 Å) [cuboctahedron]"}, "lowest_mixture_of_other_formulas": [{"formula": "FePd2", "space_group": "I4/mmm", "share_of_atoms": 0.364, "formation_energy_eV_per_atom": -0.161, "structure_is_from": "Alexandria"}, {"formula": "FeRh", "space_group": "Pm-3m", "share_of_atoms": 0.364, "formation_energy_eV_per_atom": -0.235, "structure_is_from": "the Materials Project"}, {"formula": "Fe2Pd7", "space_group": "Fmmm", "share_of_atoms": 0.273, "formation_energy_eV_per_atom": -0.157, "structure_is_by_analogy": true}], "energy_above_that_mixture_meV_per_atom": 77}, "structure": {"cell": {"a": 8.684, "b": 3.878, "c": 9.306, "beta": 101.04}, "sites": [["Fe", "4i", 0.1908, 0, 0.2771], ["Fe", "4i", 0.4454, 0, 0.1815], ["Rh", "4i", 0.0761, 0, 0.6459], ["Pd", "2a", 0, 0, 0], ["Pd", "4i", 0.283, 0, 0.903], ["Pd", "4i", 0.3594, 0, 0.5505]], "relaxed_in": "r²SCAN", "before_relaxation": {"source": "a calculated one from the Alexandria database", "space_group": "C2/m", "cell": {"a": 8.681, "b": 3.855, "c": 9.588, "beta": 102.68}, "sites": [["Fe", "4i", 0.1899, 0, 0.2763], ["Fe", "4i", 0.4479, 0, 0.1821], ["Rh", "4i", 0.0817, 0, 0.6451], ["Pd", "2a", 0, 0, 0], ["Pd", "4i", 0.2792, 0, 0.9037], ["Pd", "4i", 0.3611, 0, 0.5515]]}}, "run_times": {"relaxation_and_ground_state": ["The learned potential PET-OMat, first guess at the structure, which DFT may not use (11 atoms): 10 s on 4 vCPUs (AMD EPYC).", "r²SCAN single point, 2 runs (11 atoms): 15 s (60 k-points, spin-polarised) and 18 s (300 k-points, light settings) on 4 vCPUs (AMD EPYC).", "r²SCAN single point, 31 runs (spin-polarised): from 9 s (11 atoms, 300 k-points, light settings) to 46 s (44 atoms, 80 k-points, light settings) on 16 vCPUs, summing to 14 min.", "r²SCAN relaxation, 3 runs (spin-polarised): from 27 s (11 atoms, 288 k-points, 6 steps) to 56 s (11 atoms, 288 k-points, 7 steps) on 16 vCPUs, summing to 2.2 min.", "r²SCAN single point with band energies, 2 runs (11 atoms, 784 k-points, bands at 195 k-points, spin-polarised): 37 to 42 s each on 16 vCPUs (AMD EPYC).", "Together these used 4.7 vCPU-hours."]}}